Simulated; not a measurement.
{"formula": "Ba2B6O9(OH)4", "space_group": "P2_1", "property": "relaxed structure and ground state", "method": {"name": "vdW-DF-cx", "program": "VASP 6.6.1", "in_general": "The crystal is relaxed with density functional theory in VASP, a plane-wave PAW code, using vdW-DF-cx, a nonlocal van der Waals functional, with spin. DFT starts from a learned potential's guess (PET-MAD or PET-OMat) where that lies near the starting structure, and from the starting structure too where the guess goes far. A few collinear magnetic orders are tried wherever a moment survives, and the relaxation keeps the starting symmetry unless such an order lowers it. All this is at 0 K, for perfectly ordered crystals, without zero-point energy, spin–orbit coupling or a Hubbard U. VASP gives the energies, forces and stresses, and our own optimiser moves the atoms and the cell, with the stress corrected for the finite cutoff."}, "values": {"volume_Å3_per_atom": 9.81, "density_g_per_cm3": 3.73, "formation_energy_eV_per_atom": -2.35, "band_gap_eV": 5.6, "least_direct_gap_eV": 5.6, "magnetic_order": "none"}, "structure": {"cell": {"a": 6.805, "b": 8.716, "c": 8.419, "beta": 100.77}, "sites": [["Ba", "2a", 0.1937, 0, 0.2838], ["Ba", "2a", 0.2467, 0.1392, 0.7643], ["H", "2a", 0.1937, 0.8007, 0.6103], ["H", "2a", 0.3245, 0.5486, 0.735], ["H", "2a", 0.375, 0.8359, 0.0078], ["H", "2a", 0.4404, 0.2678, 0.2065], ["B", "2a", 0.0718, 0.3517, 0.0549], ["B", "2a", 0.0912, 0.3618, 0.3655], ["B", "2a", 0.1412, 0.6325, 0.0555], ["B", "2a", 0.3527, 0.57, 0.4064], ["B", "2a", 0.3696, 0.4621, 0.9623], ["B", "2a", 0.4575, 0.2929, 0.4533], ["O", "2a", 0.007, 0.5138, 0.0324], ["O", "2a", 0.0338, 0.29, 0.205], ["O", "2a", 0.0618, 0.7727, 0.0859], ["O", "2a", 0.0889, 0.872, 0.5592], ["O", "2a", 0.1572, 0.527, 0.3591], ["O", "2a", 0.2485, 0.269, 0.467], ["O", "2a", 0.266, 0.465, 0.79], ["O", "2a", 0.2836, 0.3344, 0.0394], ["O", "2a", 0.3383, 0.6134, 0.0434], ["O", "2a", 0.4072, 0.7243, 0.4041], ["O", "2a", 0.4126, 0.945, 0.019], ["O", "2a", 0.4865, 0.719, 0.6912], ["O", "2a", 0.4975, 0.9622, 0.5493]], "relaxed_in": "vdW-DF-cx", "starting_structure": "a measured one from the Crystallography Open Database", "before_relaxation": {"space_group": "P2_1", "cell": {"a": 6.828, "b": 8.706, "c": 8.441, "beta": 100.61}, "sites": [["Ba", "2a", 0.1963, 0, 0.2814], ["Ba", "2a", 0.2455, 0.1389, 0.7632], ["H", "2a", 0.159, 0.8218, 0.624], ["H", "2a", 0.297, 0.5288, 0.727], ["H", "2a", 0.3889, 0.854, 0.0228], ["H", "2a", 0.462, 0.2608, 0.221], ["B", "2a", 0.0717, 0.3537, 0.0576], ["B", "2a", 0.0959, 0.362, 0.3684], ["B", "2a", 0.1409, 0.6327, 0.0528], ["B", "2a", 0.3545, 0.5709, 0.4089], ["B", "2a", 0.3665, 0.4606, 0.962], ["B", "2a", 0.4591, 0.2935, 0.4518], ["O", "2a", 0.0081, 0.5165, 0.034], ["O", "2a", 0.0356, 0.294, 0.2084], ["O", "2a", 0.0648, 0.7745, 0.0808], ["O", "2a", 0.0788, 0.8725, 0.5539], ["O", "2a", 0.1614, 0.5272, 0.3617], ["O", "2a", 0.2514, 0.2695, 0.4657], ["O", "2a", 0.2666, 0.463, 0.7915], ["O", "2a", 0.2794, 0.3351, 0.0388], ["O", "2a", 0.3353, 0.6125, 0.0419], ["O", "2a", 0.4078, 0.7248, 0.4072], ["O", "2a", 0.4179, 0.9449, 0.0167], ["O", "2a", 0.4869, 0.7213, 0.6898], ["O", "2a", 0.4963, 0.963, 0.5476]]}}, "measured": ["Measured at an unlisted temperature: a = 6.828 Å, b = 8.706 Å, c = 8.441 Å and β = 100.61° (Wang et al., Inorganic Chemistry, 2012; COD 4328246). The relaxed volume is 0.5% smaller. In the measured cell, the relaxed fractional coordinates put every atom but H within 0.08 Å of its measured place, and every H within 0.34 Å. A measured place of H is often rough, above all where it was found with X-rays, which hardly see H and put it too near the atom that it is bonded to."], "notes_on_the_results": {"notes": ["Relaxed Ba₂B₆O₉(OH)₄: space group P2_1, 50 atoms in the primitive cell, 9.81 Å³ per atom, 3.73 g/cm³", "Neighbours: Ba1 has 10 O at 2.64 to 3.09 Å [1 more O at 3.68 Å]. Ba2 has 11 O at 2.75 to 3.12 Å [1 more O at 3.63 Å]. H1 has 1 O at 0.98 Å, and faces 1 O at 2.11 Å (O–H···O 157°). H2 and H3 have 1 O at 0.98 to 0.99 Å, and face 1 O at 1.93 to 1.99 Å (O–H···O 163 to 165°). H4 has 1 O at 1.01 Å, and faces 1 O at 1.70 Å (O–H···O 171°). B1, B2, B5 and B6 have 4 O at 1.44 to 1.52 Å. B3 and B4 have 3 O at 1.37 to 1.40 Å. O1, O3, O6 and O10 have 2 B at 1.37 to 1.52 Å (117 to 122° apart) and 2 Ba at 2.64 to 3.06 Å. O2, O5, O8 and O9 have 2 B at 1.37 to 1.52 Å (111 to 126° apart) and 1 Ba at 2.78 to 2.99 Å. O4, O7 and O11 have 1 H at 0.98 to 0.99 Å, 1 B at 1.47 to 1.49 Å and 2 Ba at 2.78 to 3.09 Å. O12 has 1 H at 1.01 Å, 1 B at 1.49 Å and 1 Ba at 2.87 Å. O13 has 2 B at 1.39 and 1.51 Å (122° apart) and 2 Ba at 2.77 and 3.12 Å. The shortest Ba–B distance is 3.28 Å.", "DFT ends in this structure both from the starting structure and from a learned potential's guess.", "Formation energy: −2.350 eV per atom, from bcc Ba (space group Im-3m), H₂ molecules, α-rhombohedral B (space group R-3m) and O₂ molecules.", "Magnetism: no moments survive from a start with parallel spins.", "Band gap (vdW-DF-cx): 5.60 eV, direct, at Γ."]}, "run_times": {"this_calculation": ["The learned potential PET-MAD, first guess at the structure, which DFT may not use (50 atoms): 26 s on 4 vCPUs (AMD EPYC).", "VASP, vdW-DF-cx single point, 3 runs (50 atoms): from 2.1 min (12 k-points, spin-polarised, light settings) to 5.6 min (40 k-points) on 32 vCPUs (AMD EPYC), summing to 11 min.", "The learned potential PET-OMat, finite-difference Hessian to precondition DFT's relaxation, 2 runs (50 atoms): 22 to 24 s each on 4 vCPUs (Intel Xeon).", "VASP, vdW-DF-cx relaxation, 2 runs (50 atoms): 6.6 min (12 k-points, 5 steps) and 19 min (8 k-points, 15 steps) on 32 vCPUs.", "VASP, vdW-DF-cx single point with band energies (50 atoms, 24 k-points, bands at 75 k-points): 14 min on 32 vCPUs (AMD EPYC).", "Together these used 27 vCPU-hours."]}}